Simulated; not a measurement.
{"formula": "AgNbO3", "space_group": "Cmcm", "property": "elastic stiffness", "method": {"name": "r²SCAN, from the stresses under small strains with the atoms relaxed, at 0 K", "program": "dft", "known_error": "In our tests of r²SCAN on semiconductors and insulators without moments, the bulk modulus was typically 6% from the measured one (167 crystals), and the shear modulus 4%, mostly too high (57)."}, "notes": ["The remaining notes are on the crystal's structure and ground state.", "A real form can lie above another if it is made at high pressure or temperature. DFT can also misrank two forms, as r²SCAN puts rutile above anatase, and hcp Co above bcc.", "r²SCAN puts Cu's and Ag's filled d levels too high, so such a compound's gap is typically 0.8 to 1.5 eV too narrow, and can close."], "caution": "Some of these results are doubtful; see the notes after them.", "structure": {"cell": {"a": 7.806, "b": 7.87, "c": 7.886}, "sites": [["Ag", "4c", 0, 0.0041, 0.25], ["Ag", "4c", 0, 0.5061, 0.25], ["Nb", "8d", 0.25, 0.25, 0], ["O", "8e", 0.209, 0, 0], ["O", "8f", 0, 0.2889, 0.0343], ["O", "8g", 0.2154, 0.7436, 0.25]], "relaxed_in": "r²SCAN", "starting_structure": "a calculated one from the Materials Project"}, "values": {"bulk_modulus_GPa": null, "shear_modulus_GPa": null, "young_modulus_GPa": null, "poisson_ratio": null, "elastically_stable": null, "elastic_constants_GPa": null, "density_g_per_cm3": 6.82}, "measured": ["Measured on AgNbO3 (phase not stated): density 6.8 g/cm³ (theoretical (X-ray) density)."], "ground_state": {"method": "r²SCAN", "program": "dft", "energy_above_hull_meV_per_atom": 25, "magnetic_order": "none"}, "notes_on_the_results": {"notes": ["A strain of about 1% moves atoms by up to 0.24 Å, too far for the stresses to be taken as linear in it, so there are no reliable elastic constants. The crystal is very soft along that motion, or unstable. Atoms of the site O1, counting that element's sites in the structure's order, move furthest, one of them roughly along c, under the strain ε₃ = −1%, ε₆ = +1.5% (x along a and y in the plane of a and b).", "A linear fit to the stresses all the same gives, in GPa, C₁₁ = 343, C₁₂ = 69.5, C₁₃ = 93.2, C₂₂ = 350, C₂₃ = 134, C₃₃ = 320, C₄₄ = 62.9, C₅₅ = 61.3, C₆₆ = 25.4 (atoms relaxed under strains of about 1%, x along a and y in the plane of a and b). Hill's mean of those gives a bulk modulus of 178 GPa and a shear modulus of 66.9 GPa. These numbers may be far off, and don't count as results.", "The remaining notes are on the crystal's structure and ground state.", "The crystal lies 25 meV per atom above another structure of this formula, one built by analogy in space group C2/m.", "Another structure of this formula, a measured one (COD 1100916) in space group Pbcm, lies 9 meV per atom below the crystal."]}, "run_times": {"this_property": ["r²SCAN relaxation in a fixed cell for the elastic constants, 6 runs (20 atoms, 72 k-points): from 13 s (5 steps) to 21 s (6 steps) on 16 vCPUs (AMD EPYC), summing to 92 s."]}}